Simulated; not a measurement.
{"material": "amorphous SiO₂/largely crystalline HfO₂ with an oxide layer of 50% Be and 50% Cs", "family": "dipole layers between amorphous silica and largely crystalline hafnia", "design": {"dopant": "Cs", "codopant": "Be", "share": 50}, "added_cations_1e14_per_cm2": {"Be": 3.63, "Cs": 3.63}, "method": "Learned potentials made this structure. NEP89 quenched the two films, and PET-MAD relaxed them, and then, with every mass set to 25 u, melted the middle of the stack at 5000 K, held it at 3200 K for 4.5 ps, cooled it to 1400 K in 9 ps and then to 100 K, and relaxed it. r²SCAN at 500 eV (PAW, Γ point, dipole correction) then relaxed it for up to 12 steps, towards 0.12 eV/Å. Atoms tagged 0 stayed where the potentials put them, and those tagged 2 moved as one body. The undoped stacks' and crystalline oxides' values were calculated beforehand in the DFT code, with the same PAW files. A threshold shift is the vacuum step of a blank, which is the same stack with a layer of HfO₂, less this stack's.", "check_against_measurements": "This method missed its check: for six elements, differences between mean shifts were 0.32 V off, where 0.25 was allowed and predicting no change gives 0.44. That supports a large change's direction, and not its size. The other quantities are unchecked. No measured shift was compared for Be. No measured shift was compared for Cs.", "limits": "There is no silicon channel, gate metal or fixed charge, and the layer was put at the interface by hand. The potentials have no explicit long-range electrostatics. PET-MAD's energies favour large dipoles more than r²SCAN's do, so it probably exaggerates differences between layers. The slab's free faces can set its gap. The melt's height is fixed by an assumed volume for each oxide, which the added thickness mostly repeats.", "note": "This is one small glass. Its step scatters from glass to glass by 0.6 to 1.2 V, depending on the layer, so only the mean of many is a prediction. A state's shares are as the DFT code divides it among the atoms, and another division would give other shares.", "zero_of_the_shifts": "The blank only adds HfO₂ to HfO₂, which should shift nothing, yet its vacuum step lies 0.26 ± 0.05 V from that of the stack with no layer, for an unknown cause. So the zero of these shifts is unsure by about that much, and those from the blank were mostly more negative than the measured ones.", "threshold_shift_of_all_cells_V": {"mean": -1.373, "standard_error": 0.101, "cells": 124, "mean_from_the_stack_with_no_layer": -1.105}, "r2SCAN": {"vacuum_step_hafnia_less_silica_eV": -1.225, "slab_gap_eV": 3.311, "highest_filled_state_shares": {"Si": 0.05, "O": 0.92, "Hf": 0.0, "Be": 0.0, "Cs": 0.03}, "lowest_empty_state_shares": {"Si": 0.0, "O": 0.4, "Hf": 0.59, "Be": 0.0, "Cs": 0.0}, "threshold_shift_V": -0.179, "largest_force_left_eV_per_angstrom": 0.101, "dopants": {"Be": {"effective_coordination_number": 3.11, "oxygen_bond_angstrom": 1.563, "share_of_its_oxygens_on_Si": 0.2, "share_of_its_oxygens_on_Hf": 0.7}, "Cs": {"effective_coordination_number": 6.09, "oxygen_bond_angstrom": 3.078, "share_of_its_oxygens_on_Si": 0.58, "share_of_its_oxygens_on_Hf": 0.42}}, "Si_O_Si_bridges": 46, "oxygens_on_one_Si": 4, "O_O_bonds": 0}, "structure_from_the_learned_potentials": {"cell_angstrom": [10.5, 10.5, 29.0], "elements": "Si O Si O O Si Si O Si O O O O Si O Si O O O O Si O Si O O Si Si Si O O O O Si O O Si O O O Si O O O Si O Si O O O O O O O Si Si O O O O O O O Si Si Si O Si O O Si O O O Hf O O O Hf Hf O Hf O O O O O O O O O O Hf O O O Hf O O O Hf O O O O O Hf O O O Hf O Hf O Hf Hf O Hf O O O O O Hf Hf O Hf Hf O O O Hf O Hf Hf O O Hf O O O Hf O Hf Hf O Be O O Be Be O O Cs Be Cs Cs Cs O", "tags": "00001100011011111111101000011110101011010100110101001100111000000000110012211121221212212221111111212211222122122122121112221111221221122122211111111111111111", "positions_angstrom": [[4.75, 7.036, 8.691], [2.42, 5.132, 5.945], [0.911, 1.338, 6.21], [9.968, 1.146, 5.441], [6.774, 2.738, 12.012], [7.306, 5.587, 9.409], [4.015, 5.354, 6.323], [6.361, 6.863, 8.901], [9.177, 10.267, 5.874], [10.476, 8.187, 10.184], [6.482, 0.161, 12.691], [8.077, 5.046, 8.044], [1.77, 4.144, 12.66], [3.603, 0.834, 10.454], [6.28, 4.516, 10.093], [0.617, 8.535, 11.699], [2.848, 5.007, 10.477], [0.044, 8.129, 13.09], [4.292, 0.868, 9.006], [2.288, 8.693, 9.186], [1.64, 4.755, 9.439], [4.184, 5.686, 7.932], [3.139, 8.436, 10.533], [8.884, 2.545, 8.156], [4.571, 6.675, 5.535], [6.017, 2.934, 6.298], [1.333, 4.062, 6.539], [6.145, 1.286, 11.672], [2.101, 7.886, 11.613], [8.321, 6.016, 10.658], [3.725, 9.818, 11.065], [9.097, 10.41, 7.514], [0.374, 3.759, 11.907], [2.568, 8.235, 5.554], [2.075, 1.358, 10.395], [8.727, 3.839, 7.183], [0.754, 10.145, 11.814], [6.686, 1.025, 10.053], [7.56, 3.459, 6.093], [8.408, 5.645, 12.33], [10.188, 4.301, 6.546], [4.537, 1.616, 11.489], [1.618, 2.688, 5.704], [0.97, 7.788, 8.907], [1.139, 6.204, 8.929], [0.612, 1.022, 11.026], [4.386, 8.223, 7.631], [0.166, 2.159, 12.061], [6.209, 0.022, 7.55], [9.904, 0.795, 9.944], [0.701, 8.116, 7.372], [10.209, 9.089, 5.354], [0.455, 4.054, 10.303], [3.134, 5.007, 12.138], [6.171, 10.5, 5.92], [0.667, 1.459, 7.81], [8.653, 6.675, 13.518], [4.515, 4.103, 12.156], [4.294, 7.382, 10.188], [5.818, 1.536, 5.459], [7.659, 10.104, 5.344], [1.819, 3.884, 8.06], [4.148, 8.184, 6.008], [5.887, 1.155, 8.66], [1.2, 8.951, 6.068], [4.926, 4.071, 5.905], [9.696, 1.158, 8.4], [5.078, 9.391, 5.419], [9.558, 4.497, 12.474], [6.035, 4.13, 11.673], [1.77, 10.483, 6.08], [5.759, 2.565, 7.869], [6.74, 7.709, 20.018], [4.284, 2.464, 23.232], [0.283, 9.468, 21.643], [6.717, 4.315, 20.008], [2.949, 3.912, 16.374], [5.488, 9.38, 19.451], [6.95, 7.714, 22.129], [3.836, 1.97, 18.524], [4.286, 5.963, 23.231], [3.14, 0.715, 23.653], [9.447, 0.748, 19.449], [5.582, 7.713, 23.601], [3.784, 9.584, 18.244], [0.286, 5.966, 21.643], [5.534, 9.467, 21.645], [8.119, 4.078, 16.062], [0.331, 4.214, 23.598], [8.06, 2.464, 21.84], [8.062, 5.965, 21.838], [1.341, 2.791, 15.819], [9.397, 7.719, 19.823], [1.329, 6.085, 17.953], [4.212, 7.714, 19.888], [5.327, 5.969, 19.534], [1.483, 0.603, 19.827], [1.161, 2.523, 17.877], [8.39, 4.215, 23.651], [0.001, 5.92, 19.51], [5.531, 2.466, 21.645], [3.142, 7.715, 23.653], [6.661, 2.75, 17.918], [1.429, 7.698, 20.002], [0.28, 2.463, 21.64], [9.535, 2.463, 23.228], [3.139, 4.215, 23.656], [1.26, 9.15, 17.727], [5.581, 4.214, 23.601], [9.538, 9.464, 23.231], [6.25, 0.692, 19.971], [9.535, 5.963, 23.228], [0.334, 0.716, 23.6], [7.835, 4.354, 17.944], [1.698, 4.215, 22.127], [2.812, 9.466, 21.841], [2.722, 4.379, 18.234], [5.534, 5.964, 21.644], [6.566, 9.056, 17.853], [10.435, 7.435, 15.735], [1.399, 4.266, 19.954], [8.392, 0.716, 23.656], [4.286, 9.465, 23.23], [6.948, 0.715, 22.13], [2.255, 0.983, 16.025], [2.517, 0.661, 17.944], [7.958, 7.703, 18.326], [6.67, 6.042, 17.969], [2.809, 2.466, 21.842], [2.813, 5.964, 21.841], [5.519, 2.559, 19.476], [5.582, 0.716, 23.602], [1.698, 0.714, 22.126], [2.744, 7.751, 18.511], [3.852, 6.135, 17.967], [8.06, 9.465, 21.847], [1.7, 7.715, 22.127], [4.222, 4.256, 19.591], [8.391, 7.712, 23.655], [0.333, 7.716, 23.599], [6.948, 4.215, 22.127], [9.417, 4.02, 19.261], [10.429, 9.499, 19.446], [0.04, 2.37, 19.577], [9.331, 9.064, 17.637], [9.491, 3.786, 15.507], [9.28, 6.112, 17.794], [3.429, 6.235, 13.05], [9.88, 7.347, 14.201], [0.019, 8.563, 16.8], [10.064, 2.402, 15.13], [6.869, 5.181, 12.583], [7.517, 0.898, 15.569], [0.042, 6.027, 16.605], [7.65, 8.869, 10.959], [3.359, 9.08, 14.123], [5.293, 5.327, 15.143], [0.233, 4.641, 15.936]]}, "structure_after_r2SCAN": {"cell_angstrom": [10.5, 10.5, 29.0], "elements": "Si O Si O O Si Si O Si O O O O Si O Si O O O O Si O Si O O Si Si Si O O O O Si O O Si O O O Si O O O Si O Si O O O O O O O Si Si O O O O O O O Si Si Si O Si O O Si O O O Hf O O O Hf Hf O Hf O O O O O O O O O O Hf O O O Hf O O O Hf O O O O O Hf O O O Hf O Hf O Hf Hf O Hf O O O O O Hf Hf O Hf Hf O O O Hf O Hf Hf O O Hf O O O Hf O Hf Hf O Be O O Be Be O O Cs Be Cs Cs Cs O", "tags": "00001100011011111111101000011110101011010100110101001100111000000000110012211121221212212221111111212211222122122122121112221111221221122122211111111111111111", "positions_angstrom": [[4.75, 7.036, 8.691], [2.42, 5.132, 5.945], [0.911, 1.338, 6.21], [9.968, 1.146, 5.441], [6.728, 2.743, 11.981], [7.262, 5.556, 9.374], [4.015, 5.354, 6.323], [6.361, 6.863, 8.901], [9.177, 10.267, 5.874], [10.465, 8.219, 10.145], [6.508, 0.121, 12.616], [8.077, 5.046, 8.044], [1.666, 4.113, 12.604], [3.601, 0.805, 10.457], [6.217, 4.478, 10.016], [0.591, 8.534, 11.663], [2.76, 5.016, 10.446], [-0.064, 8.068, 12.985], [4.3, 0.848, 9.014], [2.3, 8.672, 9.18], [1.56, 4.75, 9.416], [4.184, 5.686, 7.932], [3.13, 8.416, 10.538], [8.884, 2.545, 8.156], [4.571, 6.675, 5.535], [6.017, 2.934, 6.298], [1.333, 4.062, 6.539], [6.158, 1.271, 11.636], [2.071, 7.873, 11.597], [8.272, 5.975, 10.606], [3.718, 9.792, 11.07], [9.097, 10.41, 7.514], [0.263, 3.748, 11.856], [2.568, 8.235, 5.554], [2.073, 1.338, 10.411], [8.727, 3.839, 7.183], [0.752, 10.134, 11.829], [6.709, 1.038, 10.031], [7.56, 3.459, 6.093], [8.277, 5.61, 12.254], [10.188, 4.301, 6.546], [4.544, 1.582, 11.483], [1.618, 2.688, 5.704], [0.97, 7.788, 8.907], [1.073, 6.199, 8.907], [0.602, 1.0, 11.024], [4.386, 8.223, 7.631], [0.12, 2.146, 12.033], [6.209, 0.022, 7.55], [9.904, 0.776, 9.938], [0.701, 8.116, 7.372], [10.209, 9.089, 5.354], [0.362, 4.045, 10.257], [3.036, 4.962, 12.086], [6.171, 10.5, 5.92], [0.667, 1.459, 7.81], [8.458, 6.695, 13.384], [4.411, 4.048, 12.052], [4.281, 7.358, 10.19], [5.818, 1.536, 5.459], [7.659, 10.104, 5.344], [1.819, 3.884, 8.06], [4.148, 8.184, 6.008], [5.887, 1.155, 8.66], [1.2, 8.951, 6.068], [4.926, 4.071, 5.905], [9.696, 1.158, 8.4], [5.078, 9.391, 5.419], [9.445, 4.477, 12.434], [5.94, 4.096, 11.592], [1.77, 10.483, 6.08], [5.759, 2.565, 7.869], [6.228, 7.542, 19.617], [3.738, 2.292, 22.836], [-0.262, 9.296, 21.248], [6.206, 4.149, 19.619], [2.539, 3.712, 16.026], [4.995, 9.211, 19.04], [6.404, 7.542, 21.734], [3.334, 1.778, 18.184], [3.741, 5.79, 22.835], [2.595, 0.542, 23.258], [8.942, 0.592, 19.018], [5.037, 7.54, 23.206], [3.303, 9.415, 17.855], [-0.26, 5.794, 21.248], [4.989, 9.294, 21.25], [7.739, 3.887, 15.723], [-0.215, 4.042, 23.203], [7.514, 2.292, 21.445], [7.517, 5.792, 21.443], [0.941, 2.6, 15.405], [8.878, 7.553, 19.455], [0.85, 5.9, 17.606], [3.705, 7.55, 19.513], [4.827, 5.801, 19.132], [0.961, 0.449, 19.471], [0.688, 2.33, 17.476], [7.845, 4.042, 23.256], [-0.503, 5.749, 19.135], [4.986, 2.293, 21.249], [2.597, 7.543, 23.257], [6.113, 2.625, 17.501], [0.916, 7.528, 19.617], [-0.265, 2.291, 21.245], [8.99, 2.291, 22.833], [2.594, 4.043, 23.261], [0.786, 9.042, 17.414], [5.036, 4.041, 23.206], [8.993, 9.291, 22.836], [5.761, 0.517, 19.569], [8.989, 5.791, 22.833], [-0.212, 0.543, 23.205], [7.359, 4.179, 17.574], [1.153, 4.042, 21.732], [2.267, 9.293, 21.446], [2.223, 4.203, 17.854], [4.989, 5.792, 21.248], [6.062, 8.856, 17.439], [10.171, 7.268, 15.514], [0.883, 4.077, 19.573], [7.847, 0.544, 23.26], [3.74, 9.292, 22.835], [6.403, 0.542, 21.735], [1.845, 0.798, 15.652], [2.015, 0.492, 17.575], [7.472, 7.523, 17.935], [6.195, 5.868, 17.587], [2.264, 2.293, 21.447], [2.267, 5.791, 21.446], [5.015, 2.385, 19.08], [5.037, 0.544, 23.207], [1.153, 0.541, 21.731], [2.263, 7.59, 18.15], [3.365, 5.977, 17.587], [7.515, 9.292, 21.452], [1.155, 7.542, 21.732], [3.719, 4.087, 19.198], [7.846, 7.539, 23.26], [-0.213, 7.543, 23.204], [6.402, 4.042, 21.732], [8.918, 3.836, 18.886], [9.912, 9.345, 19.084], [-0.441, 2.196, 19.176], [8.857, 8.88, 17.259], [9.114, 3.615, 15.169], [8.81, 5.941, 17.421], [3.319, 6.171, 13.023], [9.706, 7.279, 14.023], [-0.388, 8.433, 16.495], [9.657, 2.228, 14.77], [6.731, 5.178, 12.49], [7.284, 0.652, 15.458], [-0.326, 5.843, 16.295], [7.653, 8.849, 10.87], [3.398, 8.849, 14.174], [4.972, 4.917, 14.967], [-0.152, 4.471, 15.597]]}, "run_times": ["melt and quench of 2 cells with the learned potential PET-MAD, 64 runs (158 atoms): 2,095 to 4,221 s each on 4 vCPUs (AMD EPYC, Intel Xeon).", "r²SCAN relaxation, 125 runs (158 atoms): 93 to 1,151 s each on 16 vCPUs (AMD EPYC, Intel Xeon).", "HSE06 single point, 4 runs (158 atoms): 336 to 896 s each on 16 vCPUs (AMD EPYC, Intel Xeon)."]}